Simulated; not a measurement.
{"step": "CH3NCH2* → CH3N* + CH2*", "face": "CoSi₂(110)", "about": "Part of a network of reactions for the thermal atomic layer deposition of CoSi2 on itself. The slab was cut from the crystal at rev-vdW-DF2's lattice (a = 5.349 Å), and is 7.6 Å thick, with its lowest 60% of atoms held and Co and Si outermost. In rev-vdW-DF2 its surface energy is 16% above that of the lowest face that was tried, (111), at chemical potentials midway between those of the film's equilibria with its two neighbouring solids. In rev-vdW-DF2's tests of this slab with Cl, CO and an adatom, a finer k-mesh than the energies' moved an energy of adsorption by up to 0.03 eV (1.8%), a wider cell (where the site was the same) by 0.02 eV (1.3%), and more held layers by 0.03 eV (1.8%), where the percentages are of those energies' mean size.", "method": "Plane-wave PAW DFT in our DFT code. rev-vdW-DF2 made the structures and vibrations, from starts that learned potentials proposed, and r²SCAN+rVV10, optB88-vdW and RPBE are single points on those structures. optB88-vdW is close kin to rev-vdW-DF2, so their agreement shows little, and RPBE has no dispersion, so it binds large fragments too weakly. A star marks what is adsorbed. Each fragment is alone in its cell on a clean face, where a film that grows is crowded and rough. Energies are electronic, with no zero-point energy unless they say so. The slab is Co30Si60, with its lowest 54 atoms held, in a cell of 1.21 nm² by 25 Å, with a dipole correction. Its k-mesh is 2×2 shifted for structures and 3×3 shifted for energies, which are extrapolated from a Gaussian smearing of 0.2 eV. Each energy had a search for lower electronic states. rev-vdW-DF2's also tested for a magnet, and the other methods have spin only where it found one. Wavenumbers are with the slab held still, so by the reduced mass the stretch of a bond to one of its atoms is too low, by up to about half where that atom is much the lighter. Reactants and products are each at their lowest found, and apart, from runs that aren't among those timed here. Free molecules and solids were relaxed in rev-vdW-DF2 too, in cells and meshes of their own, and each method has one cutoff for them and the slab. Atoms count as bonded within 1.22 times the sum of their covalent radii plus 0.1 Å, and hollows of different stacking aren't told apart.", "search": "The learned potential PET-MAD began 18 scans and 40 guesses with the bonds half made, and refined the lowest, which it also tried at 24 other places. Another learned potential climbed from 32 copies of the lowest tops. DFT tried 1 of the lowest paths, and a lower one may exist. Moves between sites and conformers are taken to be faster than the step. One calculator jumped between all these structures, which is the likely cause of any warning on its trajectory's energy.", "known_errors": ["Against 15 barriers of small molecules on Ru, Rh, Ir and NiAl, derived from measurements (three are those of functionals that match molecular beams, one of them RPBE), the mean absolute error was 0.41 eV (46% of the mean size) in rev-vdW-DF2, 0.50 (55%) in r²SCAN+rVV10, 0.35 (39%) in optB88-vdW and 0.16 (18%) in RPBE. On average rev-vdW-DF2 put the 7 from the gas 0.56 eV (77%) too low, the 5 splittings on the surface 0.29 eV (31%) too low and the 3 recombinations 0.28 eV (22%) too high. In rev-vdW-DF2, 29 differences between them of over 0.2 eV (0.87 on average) were 58% off, and 86% had the right sign. So rev-vdW-DF2 missed our pass mark (0.2 eV and 25%, with differences under 50% off and 85% right in sign). RPBE met it. Trends between faces are barely tested. No measured case had a halogen, a precursor or a large ligand, or was on Mo or a silicide.", "A random 162 steps were searched again on PET-MAD alone, about three times as hard and from another seed. In rev-vdW-DF2 its top was over 0.1 eV lower (about 14% of a typical barrier) in 24, and that much higher in 11. Only 10 of the lower ones were converged saddles that lead to the products, and those were at most 0.5 eV lower.", "As a test of the program alone, VASP made r²SCAN+rVV10 single points on the same structures for 1099 steps of smaller fragments without spin. Its barriers differed from our DFT code's by a mean 0.004 eV (0.6% of their mean size), and by at most 0.03."], "outcome": "The top is a saddle that was converged on DFT's forces, with a negative curvature along its mode. DFT relaxations from its two sides gave the structures before and after it. Those could stop at 0.05 eV/Å, so either may be a shelf and no true minimum.", "top_above_the_reactants_eV": {"rev-vdW-DF2": 0.83, "r²SCAN+rVV10": 0.74, "optB88-vdW": 0.94, "RPBE": 1.06, "range": "0.32 eV, 36% of their mean size (0.20 eV without RPBE)"}, "top_above_the_free_molecule_eV": {"rev-vdW-DF2": -1.06, "r²SCAN+rVV10": -1.35, "optB88-vdW": -1.04, "RPBE": -0.07, "range": "1.28 eV, 145% of their mean size (0.31 eV without RPBE)", "signs": "agree"}, "reaction_energy_eV": {"rev-vdW-DF2": -0.74, "r²SCAN+rVV10": -0.89, "optB88-vdW": -0.73, "RPBE": -0.65, "range": "0.24 eV, 32% of their mean size (0.16 eV without RPBE)", "signs": "agree"}, "rates": {"about": "By transition-state theory, at kT/h over the highest in free energy of the top and the two sides, with no tunnelling, diffusion or count of equivalent paths. Where two fragments meet, a constant is per site, and is to be multiplied by both coverages. The adsorbate's atoms vibrate harmonically on a rigid slab, with imaginary modes and those under 50 cm⁻¹ raised to that, which understates the entropy of what is loosely bound.", "°C": [200, 300, 400], "forward": {"rev-vdW-DF2_zero_point_change_to_the_top_eV": -0.08, "rev-vdW-DF2_prefactor_over_the_top_at_300_°C_per_s": "6.8e+12", "log10_rate_constant_per_s": {"rev-vdW-DF2": [4.8, 6.2, 7.3], "r²SCAN+rVV10": [5.8, 7.1, 8.0], "optB88-vdW": [3.6, 5.3, 6.5], "RPBE": [2.4, 4.3, 5.6], "range": [3.4, 2.8, 2.4], "range_without_RPBE": [2.2, 1.8, 1.5]}}, "backward": {"rev-vdW-DF2_zero_point_change_to_the_top_eV": -0.02, "rev-vdW-DF2_prefactor_over_the_top_at_300_°C_per_s": "2.1e+12", "log10_rate_constant_per_s": {"rev-vdW-DF2": [-4.3, -1.3, 0.7], "r²SCAN+rVV10": [-4.8, -1.8, 0.3], "optB88-vdW": [-5.2, -2.2, 0.0], "RPBE": [-5.7, -2.5, -0.3], "range": [1.4, 1.2, 1.0], "range_without_RPBE": [0.9, 0.9, 0.7]}}, "from_the_gas": {"about": "Of an ideal gas that is trapped at every collision, and then either leaves or takes this step, on 15 sites a nm².", "collisions_per_site_and_s_at_10_Pa": [12000.0, 11000.0, 10000.0], "log10_chance_per_collision": {"rev-vdW-DF2": [0.0, 0.0, 0.0], "r²SCAN+rVV10": [0.0, 0.0, 0.0], "optB88-vdW": [0.0, 0.0, 0.0], "RPBE": [-4.0, -4.0, -4.0], "range": [4.0, 4.0, 4.0], "range_without_RPBE": [0.0, 0.0, 0.0]}}}, "in_rev-vdW-DF2": {"apart": {"CH3NCH2*": "C to 1 Si; N to 1 Si", "CH2*": "C to 2 Si", "CH3N*": "N to 2 Si"}, "along_the_path": {"before": {"eV_against_the_top_on_the_structures_mesh": -0.59, "parting_C1–N4_Å": 1.51, "bonded": "C to 1 Co and 1 Si; N to 2 Si"}, "top": {"eV_against_the_top_on_the_structures_mesh": 0.0, "parting_C1–N4_Å": 2.11, "bonded": "C to 1 Co and 1 Si; N to 2 Si"}, "after": {"eV_against_the_top_on_the_structures_mesh": -1.3, "parting_C1–N4_Å": 3.22, "bonded": "C to 1 Co and 1 Si; N to 2 Si"}}, "at_the_top": {"bonds_to_the_slab_Å": {"C1–Co(s)": [1.9], "C1–Si(s)": [2.24], "N4–Si(s)": [1.8, 1.82]}, "own_bonds_Å": {"C1–H2": 1.1, "C1–H3": 1.1, "N4–C5": 1.46, "C5–H6": 1.1, "C5–H7": 1.1, "C5–H8": 1.1}, "bader_charge_e": -1.53, "bader_charges_e": {"C1": -0.39, "H2": 0.04, "H3": 0.06, "N4": -1.63, "C5": 0.33, "H6": 0.03, "H7": 0.02, "H8": 0.02}, "work_function_eV": {"clean": 5.09, "with_it": 4.54}, "d_band_centre_of_the_bonded_atoms_when_clean_eV": -1.17, "largest_move_of_a_slab_atom_Å": 0.16, "wavenumbers_cm-1": "318i 107 129 166 196 237 395 517 524 639 825 1008 1061 1090 1116 1328 1387 1424 1437 2913 2930 2974 2998 3013", "structure_Å": "C1 0.00 0.00 1.33; H2 0.77 0.78 1.33; H3 -0.27 -0.29 2.36; N4 1.64 -1.33 1.20; C5 1.88 -1.87 2.54; H6 2.65 -2.65 2.49; H7 0.96 -2.31 2.94; H8 2.23 -1.07 3.22; Co(s) -1.41 -0.27 0.09; Si(s) 0.38 -1.76 -0.01; Si(s) 2.90 -0.76 0.01"}}, "notes": ["No barrier was sought between the gas and its adsorbed state."], "run_times": ["a search for a fragment's poses with the learned potential PET-MAD (98 atoms): 843 s on 16 vCPUs (AMD EPYC).", "a search for a step's saddles with the learned potential PET-MAD (98 atoms): 961 s on 16 vCPUs (AMD EPYC).", "rev-vdW-DF2 search for a saddle and its ends in our DFT code, with the learned potential PET-MAD choosing the steps (98 atoms): 1,433 s on 16 vCPUs (Intel Xeon).", "rev-vdW-DF2 relaxation of a slab in our DFT code (90 atoms): 25 s on 16 vCPUs (AMD EPYC).", "rev-vdW-DF2 single point on a slab in our DFT code, with a search for lower electronic states, 3 runs (90 to 98 atoms): 59 to 640 s each on 16 vCPUs (AMD EPYC, Intel Xeon).", "r²SCAN+rVV10 single point on a slab in our DFT code, with a search for lower electronic states, 2 runs (90 to 98 atoms): 132 to 349 s each on 16 vCPUs (AMD EPYC, Intel Xeon).", "optB88-vdW single point on a slab in our DFT code, with a search for lower electronic states, 2 runs (90 to 98 atoms): 154 to 169 s each on 16 vCPUs (Intel Xeon).", "RPBE single point on a slab in our DFT code, with a search for lower electronic states, 2 runs (90 to 98 atoms): 38 to 71 s each on 16 vCPUs (AMD EPYC, Intel Xeon).", "searches for saddles and their ends with a learned potential, and not DFT (98 atoms): 19 s on one shared H100.", "rev-vdW-DF2 force constants of an adsorbate by finite differences in our DFT code, 2 runs (98 atoms): 328 to 338 s each on 16 vCPUs (AMD EPYC)."]}